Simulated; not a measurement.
{"formula": "Sc4Zn", "space_group": "I4/mmm", "property": "a calculation that gave no result", "of": {"calculation": "the spins' linear response", "settings": {"transition": "Curie", "functional": "r2SCAN"}}, "method": {"name": "the spins' linear response, for the crystal as relaxed in r²SCAN", "program": "dft"}, "notes": ["The remaining notes are on the crystal's structure and ground state.", "r²SCAN can give a metal moments that are too large, or that the real one lacks, and can choose the wrong order."], "caution": "The crystal's structure or ground state is in some doubt; see the notes after the results.", "structure": {"cell": {"a": 3.308, "c": 20.713}, "sites": [["Sc", "4e", 0, 0, 0.193], ["Sc", "4e", 0, 0, 0.4177], ["Zn", "2a", 0, 0, 0]], "relaxed_in": "r²SCAN", "starting_structure": "a calculated one from the Alexandria database"}, "ground_state": {"method": "r²SCAN", "program": "dft", "energy_above_hull_meV_per_atom": 56, "magnetic_order": "ferromagnetic", "kind_of_order_is_decided_in_this_method": false}, "notes_on_the_results": {"notes": ["The calculation in r²SCAN gave no ordering temperature. The response couldn't be completed, as happens where a moment dies on the finer mesh or the state is unstable, so there are no values.", "The remaining notes are on the crystal's structure and ground state.", "The magnetic order is undecided, since the lowest states are too close to rank with confidence."]}, "run_times": {"this_calculation": ["r²SCAN single point (5 atoms, 128 k-points, spin-polarised, light settings): 11 s on 4 vCPUs (AMD EPYC).", "r²SCAN single point with exchange couplings, stopped by an error (5 atoms, 1,125 k-points, spin-polarised): 38 s on 16 vCPUs (AMD EPYC).", "Together these used 11 vCPU-minutes."]}}